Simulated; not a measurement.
{"formula": "HfTi2Zn9", "space_group": "R-3m", "property": "altermagnetism and spin splitting", "method": {"name": "r²SCAN", "program": "dft", "known_error": "Its classing of a given order agreed with a second analysis for all 137 antiferromagnets in our tests, so it is as sure as the calculated order and structure."}, "notes": ["The values leave out spin–orbit coupling.", "The remaining notes are on the crystal's structure and ground state.", "r²SCAN can give a metal moments that are too large, or that the real one lacks, and can choose the wrong order."], "values": {"is_altermagnet": false, "largest_spin_moment_within_a_sphere_μB": 0.99}, "structure": {"cell": {"a": 5.042, "c": 24.401}, "sites": [["Hf", "3a", 0, 0, 0], ["Ti", "6c", 0, 0, 0.1453], ["Zn", "3b", 0, 0, 0.5], ["Zn", "6c", 0, 0, 0.3346], ["Zn", "18h", 0.1635, 0.8365, 0.2481]], "relaxed_in": "r²SCAN", "starting_structure": "a calculated one from the Alexandria database"}, "ground_state": {"method": "r²SCAN", "program": "dft", "energy_above_hull_meV_per_atom": 33, "magnetic_order": "antiferromagnetic"}, "notes_on_the_results": {"notes": ["In the calculated order, spins are parallel out to 5.91 Å, and opposed in all of the Ti–Ti pairs at 7.09 Å and in none at 7.77 Å. The real crystal's pattern can be another.", "It isn't an altermagnet, since a translation takes one spin's atoms to the other's, which makes the two spins' bands the same at every k-point. None of the orders that were searched is one."]}}